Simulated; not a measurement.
{"formula": "MnCuGa", "space_group": "P6_3/mmc", "property": "optical response and colour of a metal", "method": {"name": "r²SCAN", "program": "dft", "known_error": "In our tests on 21 metals, its reflectance near 633 nm missed the measured one by 4 percentage points in the median, but by 19 to 28 in copper, TiN and AuAl₂, and in an earlier test by 38 in VN."}, "notes": ["The spectrum is that of independent particles, without local fields or spin–orbit coupling. The free electrons' damping isn't calculated, but taken as 0.1 eV. The transitions between bands are smeared by 0.1 eV, and their lifetimes, which would smooth peaks and dips, are left out.", "A reflectance is a flat surface's at normal incidence, and the colour is that of its mirror reflection in daylight. They and ε are means over polarisations. The film is free-standing and has that mean ε, and the sunlight is AM1.5G. The sphere is far smaller than the wavelength, and a value for a range is a mean over photon energy. The dip is the lowest clear local minimum from 390 to 750 nm, and its place is only rough.", "The lowest plasmon is taken as the first energy at which ε₁ rises through zero with an ε₂ under 2, or under 5 if that zero is sharp. The strongest peak of energy loss can lie far higher. Over 8 eV ε₁ often grazes zero, so the plasmon can be many eV wide, and another zero could have counted. Its energy hasn't been tested against measurement.", "The remaining notes are on the crystal's structure and ground state.", "r²SCAN can give a metal moments that are too large, or that the real one lacks, and can choose the wrong order.", "r²SCAN's large moments on Mn made several metals' volumes over 5% too large in our tests."], "caution": "Some of these results are doubtful; see the notes after them.", "values": {"unscreened_plasma_energy_of_free_electrons_eV": 3.91, "polarisation_of_plasmon_and_onset": "along c", "lowest_plasmon_eV": 14.43, "interband_onset_eV": null, "reflectance_percent": {"450 nm": 51, "550 nm": 52, "633 nm": 52, "650 nm": 52}, "permittivity_at_633_nm": {"ε1": 3.9, "ε2": 21}, "dip_in_reflectance": {"wavelength_nm": 510, "reflectance_percent": 50}, "interband_ε2": {"0.5 eV": 37, "0.75 eV": 35, "1 eV": 38, "1.25 eV": 31, "1.5 eV": 23, "2 eV": 21, "3 eV": 21, "5 eV": 8.1}, "colour_CIELAB": {"L*": 77, "a*": 1, "b*": 0, "C*": 1}, "sunlight_absorbed_by_an_opaque_piece_percent": 43, "daylight_through_a_10_nm_film_percent": 22, "width_of_hyperbolic_range_eV": null, "absorption_of_a_small_sphere_in_water_um2_per_um3": {"400 to 700 nm": 12, "700 to 1350 nm": 5.4}, "mean_interband_ε2_from_800_to_2500_nm": 33}, "structure": {"cell": {"a": 4.164, "c": 5.498}, "sites": [["Mn", "2a", 0, 0, 0], ["Cu", "2c", "1/3", "2/3", 0.25], ["Ga", "2d", "1/3", "2/3", 0.75]], "relaxed_in": "r²SCAN", "starting_structure": "a calculated one from the Alexandria database"}, "ground_state": {"method": "r²SCAN", "program": "dft", "energy_above_hull_meV_per_atom": 0, "magnetic_order": "antiferromagnetic"}, "notes_on_the_results": {"notes": ["The free electrons' plasma energy is 3.91 eV (3.5 across c and 4.6 along c). The plasmon is given for light polarised along c, where the crystal conducts best. That polarisation's ε₁ first rises through zero at 1.54 eV, but with an ε₂ of 16 that is too damped to count as a plasmon. The lowest zero that is sharp, or has little loss, is the plasmon at 14.43 eV.", "For light polarised along c, the ε₂ of the transitions between bands is already over 1 at 0.3 eV, the lowest energy that is looked at, so no onset is given. A clear window, in which it stays under 1 just above the plasmon, is looked for only where the plasmon lies under 5 eV.", "At 633 nm, depending on the polarisation, it reflects 52% across c and 51% along c, a contrast of 2 points by the unrounded values.", "The absorption of a small sphere of it in water has no strong, clear peak between 0.5 and 5 eV, but rises to 66 μm² per μm³ by 5 eV. The sphere's plasmon needs ε₁ near −3.5 and a small ε₂.", "From 0.38 eV to 1.61 eV, ε₁ is negative for one polarisation and positive for another, and that is the widest of several such stretches. But to count as hyperbolic it has to be larger in size than ε₂ in both, and no such range is 0.05 eV wide. Within that stretch it comes nearest at 0.53 eV, where ε is −11 + 40i across c and −40 + 59i along c.", "r²SCAN puts the filled d bands of Cu too high, so any transitions from them begin too low, in a true metal by some tenths of an eV. These are the figures of the magnetic order that is given, and can change much with that order. The plasma energy and colour can be far off if the moments are false. Its magnetic order, with its orbitals, has less symmetry than the structure, and so adds to any difference between polarisations. Domains, or warmth, would average that part out.", "The order of its spins splits polarisations that the structure makes alike, so its contrast between polarisations and any hyperbolic range may owe something to that order, and aren't given as values."]}, "run_times": {"this_property": ["r²SCAN single point with independent-particle optics (12 atoms, 540 k-points, 72 empty bands, k·p interpolation between the k-points, spin-polarised): 27 min on 16 vCPUs (AMD EPYC)."]}}